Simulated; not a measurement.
{"formula": "RbTlVI6", "space_group": "P312", "property": "relaxed structure and formation energy", "method": {"name": "r²SCAN+U+rVV10 (U = 1 eV on V)", "program": "our DFT code", "known_error": "On oxides and halides with a U in our tests, it missed measured formation enthalpies by 0.03 eV per atom and volumes by 2% on average. Its competing phases and elements may have used any of our builds. Put on one zero, their energies agreed within 0.13 meV per atom in nine of ten, but about one magnetic run in fifty ended in another state."}, "notes": ["A learned potential took the relaxation's first steps, and DFT finished it. No distortion of lower symmetry was looked for, except any that an order of spins or orbitals brings, so the crystal may be unstable against one.", "The values with spin–orbit coupling rest on a further run, with no atom moved and the spins started along c. All the others leave it out. In our tests on six compounds, our DFT code and VASP differed by 0.01 eV per atom on average in the coupling's effect on the formation energy.", "The hull is built from a list of measured and predicted phases of these elements, in the same method. Most of those were relaxed by a learned potential and then loosely by DFT, which in a few left the potential's cell as it was.", "The energies of the metals with a U, and of O₂, F₂ and Cl₂, each have a shift that is fitted to measured formation enthalpies.", "The formation energy is relative to bcc Rb, hcp Tl, V's fitted energy and solid I₂.", "Our list of phases has no other structure of this formula, so none was compared.", "Its gap is called direct or indirect in the zone of the magnetic cell, which is twice as large as the crystal's primitive cell and folds its bands.", "In our tests on five chlorides and bromides, the gap in r²SCAN with a U was up to 1.5 eV too narrow.", "r²SCAN+U+rVV10 can choose the wrong magnetic order, or give one to a crystal that really has none."], "caution": "Some of these results are doubtful; see the notes after them.", "values": {"formation_energy_eV_per_atom": -0.748, "energy_above_hull_meV_per_atom": 74, "band_gap_eV": 0.68, "gap_is_direct": true, "least_direct_gap_eV": 0.68, "density_g_per_cm3": 4.72, "volume_Å3_per_atom": 43.09, "magnetic_order": "antiferromagnetic", "kind_of_order_is_decided_in_this_method": true, "net_moment_μB_per_formula_unit": 0.0, "formation_energy_with_spin_orbit_eV_per_atom": -0.733, "band_gap_with_spin_orbit_eV": 0.69, "dimensions_of_bonding": 3, "is_polar": false, "nearest_neighbours_Å": {"V–I": 2.84, "Tl–I": 3.02, "Rb–I": 3.57}, "neighbours": {"Rb": "6 I at 3.57 Å [RbI₆ octahedron, angles 84 to 99°]", "Tl": "6 I at 3.02 Å [TlI₆ octahedron, angles 81 to 96°]", "V": "6 I at 2.84 Å [VI₆ octahedron, angles 87 to 96°]", "I": "1 V at 2.84 Å, 1 Tl at 3.02 Å (V–I–Tl 96°) and 1 Rb at 3.57 Å"}, "lowest_mixture_of_other_formulas": [{"formula": "RbI3", "space_group": "Pnma", "share_of_atoms": 0.444, "formation_energy_eV_per_atom": -0.905, "structure_is_from": "the Materials Project"}, {"formula": "Tl4VI6", "space_group": "P4/mnc", "share_of_atoms": 0.306, "formation_energy_eV_per_atom": -0.741, "structure_is_by_analogy": true}, {"formula": "VI2", "space_group": "P-3m1", "share_of_atoms": 0.25, "formation_energy_eV_per_atom": -0.774, "structure_is_from": "the Materials Project"}], "energy_above_that_mixture_meV_per_atom": 74}, "structure": {"cell": {"a": 7.541, "c": 7.876}, "sites": [["Rb", "1a", 0, 0, 0], ["Tl", "1d", "1/3", "2/3", 0.5], ["V", "1f", "2/3", "1/3", 0.5], ["I", "6l", 0.3751, 0.0187, 0.7127]], "relaxed_in": "r²SCAN+U+rVV10 (U = 1 eV on V)", "before_relaxation": {"source": "a calculated one from the Alexandria database", "space_group": "P312", "cell": {"a": 8.094, "c": 7.593}, "sites": [["Rb", "1a", 0, 0, 0], ["Tl", "1d", "1/3", "2/3", 0.5], ["V", "1f", "2/3", "1/3", 0.5], ["I", "6l", 0.3939, 0.0545, 0.7107]]}}, "notes_on_the_results": {"notes": ["Through its 6 I, Tl shares edges with 3 V. Through its 6 I, V shares edges with 3 Tl. That count leaves out Rb.", "A non-collinear magnetic order, of which none was calculated, is likely to be lower.", "Occupations of the d shells' natural orbitals, out of 1 for each spin, with U = 1 eV on V: V, majority 0.95 × 2, 0.93, 0.22 × 2 and minority 0.16, 0.15, 0.03 × 3.", "Spin–orbit coupling changes the gap by at most a third, and on average narrows the direct gaps by under a third of the least one, so the bands are taken not to be inverted by it. Its band edges weren't searched for again with spin–orbit coupling, so its gap with that may be too wide."]}, "run_times": {"relaxation_and_ground_state": ["The learned potential PET-OMat, first guess at the structure, which DFT may not use (9 atoms): 9 s on 4 vCPUs (Intel Xeon).", "Our DFT code, r²SCAN+U+rVV10 single point, 10 runs (9 atoms): from 9 s (4×4×4 k-mesh, light settings) to 97 s (80 k-points, spin-polarised, light settings) on 4 vCPUs (Intel Xeon), summing to 7.7 min.", "Our DFT code, r²SCAN+U+rVV10 single point, 7 runs (spin-polarised): from 19 s (18 atoms, 32 k-points, light settings) to 69 s (9 atoms, 192 k-points) on 16 vCPUs (Intel Xeon), summing to 4.2 min.", "Our DFT code, r²SCAN+U+rVV10 search for the lowest filling of the orbitals (9 atoms, 2×2×2 k-mesh, spin-polarised, light settings): 12 min on 4 vCPUs (Intel Xeon).", "Our DFT code, r²SCAN+U+rVV10 relaxation, 4 runs (spin-polarised): from 22 s (9 atoms, 5×5×5 k-mesh, 2 steps) to 7.2 min (18 atoms, 90 k-points, 4 steps) on 16 vCPUs (Intel Xeon), summing to 8.8 min.", "Our DFT code, r²SCAN+U+rVV10 single point with band energies, 3 runs (18 atoms, spin-polarised): from 26 s (16 k-points, bands at 10 k-points) to 2.8 min (90 k-points, bands at 30 k-points) on 16 vCPUs, summing to 4.5 min.", "Our DFT code, r²SCAN+U+rVV10+SOC single point with band energies (18 atoms, 16 k-points, bands at 10 k-points): 94 s on 16 vCPUs (Intel Xeon).", "Together these used 6.4 vCPU-hours."]}}